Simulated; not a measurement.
{"formula": "Sr2CuTeS5", "space_group": "Cmc2_1", "property": "refractive index and optical absorption", "method": {"name": "r²SCAN by independent particles, moved to HSE06's gap, without excitons, local fields, phonons or spin–orbit coupling", "program": "dft", "known_error": "Our tests don't cover a spectrum that fails its checks."}, "notes": ["The remaining notes are on the crystal's structure and ground state.", "r²SCAN can choose the wrong magnetic order, or give one to a crystal that really has none."], "caution": "Some of these results are doubtful; see the notes after them.", "structure": {"cell": {"a": 4.016, "b": 17.519, "c": 11.959}, "sites": [["Sr", "4a", 0, 0.1122, 0], ["Sr", "4a", 0, 0.1197, 0.3777], ["Cu", "4a", 0, 0.4734, 0.2407], ["Te", "4a", 0, 0.2081, 0.684], ["S", "4a", 0, 0.0317, 0.673], ["S", "4a", 0, 0.2882, 0.0321], ["S", "4a", 0, 0.2936, 0.3362], ["S", "4a", 0, 0.3482, 0.6875], ["S", "4a", 0, 0.4994, 0.9218]], "relaxed_in": "r²SCAN", "starting_structure": "a calculated one from the Alexandria database"}, "values": {"refractive_index_at_589_nm": null, "onset_of_direct_absorption_at_1_per_μm_eV": null}, "ground_state": {"method": "r²SCAN", "program": "dft", "energy_above_hull_meV_per_atom": 69, "magnetic_order": "antiferromagnetic"}, "notes_on_the_results": {"notes": ["The unshifted direct gap is under 0.15 eV. The dipoles grow as one over that gap, and a shift doesn't shrink them, so the absorption near the edge can be far too high. So none of the figures in these notes is given as a value.", "Optical spectrum by independent particles, in the DFT code with r²SCAN, without excitons, local fields, phonons or spin–orbit coupling. Every transition is moved up by 1.05 eV, which makes the least direct gap 1.14 eV, as in HSE06. The band gap in HSE06 is 0.96 eV, and without phonons nothing is absorbed between the two.", "The transition across r²SCAN's least direct gap is forbidden or nearly so: its Kane energy 2|p|²/m is under 0.01 eV. The first one at that point whose mean Kane energy is 1 eV or more lies 1.89 eV higher.", "Averaged over polarisations, absorption reaches 1 per μm (10⁴ cm⁻¹) at 1.45 eV, which is 0.49 eV above the band gap of 0.96 eV, and 10 per μm at 1.48 eV. At 589 nm (2.10 eV) it is 16 per μm. Direct absorption that is under 1 per μm, but can still matter in a thick piece, begins at the least direct gap of 1.14 eV.", "Some polarisation reaches 1 per μm at 1.44 eV, and at 1.96 eV all of them do, a spread of 0.52 eV. By axis, it is first reached at 1.44 eV along a, 1.96 eV along b and 1.49 eV along c.", "Up to 8 eV, the mean ε₂, smoothed by 0.1 eV, has peaks of 15 at 1.6 eV and 13 at 3.8 eV.", "With the ions held, the mean permittivity is 10.47 in the static limit, for a long-wave index of 3.24 and a birefringence of 1.248. At 589 nm the mean refractive index is 2.82 (2.02 along a, 2.89 along b and 3.48 along c), with a birefringence of 1.458. That photon's energy lies above the direct gap, so the index there is the real part of a complex one, and can change fast with the wavelength. The mean index rises by 0.4714 from 656 to 486 nm, for an Abbe number of 3.9, which doesn't count, since the crystal absorbs at or near those wavelengths.", "Sunlight (AM1.5G) offers 50.2 mA/cm² above the band gap of 0.96 eV, of which a film 500 nm thick on a mirror, with no reflection at its front, absorbs 31.4 by direct transitions. With only the radiative loss of a perfect absorber with that gap, the film's efficiency would be 19.2%.", "The shift exceeds the gap that it corrects, so the strength of the absorption near the edge is uncertain. In a magnet one shift for all transitions is crude, and those within an ion's own shell, which colour many such crystals, are missing. If p, d or f levels of Te form a band edge, spin–orbit coupling mixes them, which can brighten a weak or forbidden transition, though not one that parity forbids, and can shrink the spread between polarisations.", "The remaining notes are on the crystal's structure and ground state.", "Only some starts reach its moments, and DFT often gives such a metal moments that the real one lacks, so this one's may not be real.", "The ground state's band edges weren't searched for again with spin–orbit coupling, so its gap with that may be too wide.", "In r²SCAN, a gap as narrow as this crystal's is often half the real one, or less."]}, "run_times": {"this_property": ["HSE06 single point with band energies (36 atoms, 8 k-points, bands at 7 k-points, spin-polarised): 2.0 min on 32 vCPUs (AMD EPYC).", "PBEsol+U single point (36 atoms, 4 k-points, spin-polarised): 30 s on 4 vCPUs (AMD EPYC).", "HSE06 single point (36 atoms, 8 k-points, spin-polarised): 34 s on 32 vCPUs (AMD EPYC).", "r²SCAN single point with independent-particle optics (36 atoms, 120 k-points, 60-point k-mesh for the optics, 365 bands, k·p interpolation between the k-points, spin-polarised): 8.6 min on 16 vCPUs (AMD EPYC).", "r²SCAN single point with independent-particle optics (36 atoms, 120 k-points, 1 k-point for the optics, 84 empty bands, spin-polarised): 5.3 min on 16 vCPUs (AMD EPYC).", "Together these used 5.1 vCPU-hours."]}}